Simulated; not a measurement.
{"formula": "Hf2TiNi4Sb4", "space_group": "I-42m", "property": "relaxed structure and formation energy", "method": {"name": "r²SCAN", "program": "dft", "known_error": "On compounds other than oxides and halides in our tests, it missed measured formation enthalpies by 0.06 eV per atom and volumes by 1.6% on average. Its competing phases and elements may have used one too. Put on one zero, their energies agreed within 0.13 meV per atom in nine of ten, but about one magnetic run in fifty ended in another state."}, "notes": ["A learned potential took the relaxation's first steps, and DFT finished it. No distortion of lower symmetry was looked for, except any that an order of spins or orbitals brings, so the crystal may be unstable against one.", "The values with spin–orbit coupling rest on a further run, with no atom moved. All the others leave it out.", "The hull is built from a list of measured and predicted phases of these elements, in the same method. Most of those were relaxed by a learned potential and then loosely by DFT, which in a few left the potential's cell as it was.", "In our tests the cohesive energies of 22 transition metals missed by 0.4 eV per atom on average, and a compound carries its elements' errors in proportion.", "A label such as Sb1 counts that element's sites, in the structure's order.", "Our list of phases has no other structure of this formula, so none was compared."], "caution": "Some of these results are doubtful; see the notes after them.", "values": {"formation_energy_eV_per_atom": -0.648, "energy_above_hull_meV_per_atom": 9, "cohesive_energy_eV_per_atom": 4.85, "band_gap_eV": 0.66, "gap_is_direct": false, "least_direct_gap_eV": 0.92, "density_g_per_cm3": 8.81, "volume_Å3_per_atom": 19.3, "magnetic_order": "none", "formation_energy_with_spin_orbit_eV_per_atom": -0.645, "band_gap_with_spin_orbit_eV": 0.66, "least_direct_gap_with_spin_orbit_eV": 0.92, "dimensions_of_bonding": 3, "is_polar": false, "nearest_neighbours_Å": {"Ti–Ni": 2.49, "Ni–Sb": 2.57, "Hf–Ni": 2.58}, "neighbours": {"Hf": "4 Ni at 2.58 Å and 6 Sb (2 at 2.96 and 4 at 3.00 Å)", "Ti": "4 Ni at 2.49 Å and 6 Sb (4 at 2.99 and 2 at 3.12 Å)", "Ni": "1 Ti at 2.49 Å, 4 Sb (1 at 2.57 and 3 at 2.60 Å) and 2 Hf at 2.58 Å", "Sb1": "4 Ni at 2.60 Å, 2 Hf at 2.96 Å and 2 Ti at 2.99 Å", "Sb2": "4 Ni (2 at 2.57 and 2 at 2.60 Å), 4 Hf at 3.00 Å and 1 Ti at 3.12 Å"}, "shortest_distances_of_other_pairs_Å": {"Ni–Ni": 3.97}, "lowest_mixture_of_other_formulas": [{"formula": "Hf3Ni4Sb4", "space_group": "I-42m", "share_of_atoms": 0.667, "formation_energy_eV_per_atom": -0.67, "structure_is_from": "OQMD"}, {"formula": "Ti3Ni4Sb4", "space_group": "I-42m", "share_of_atoms": 0.333, "formation_energy_eV_per_atom": -0.629, "structure_is_from": "OQMD"}], "energy_above_that_mixture_meV_per_atom": 9}, "structure": {"cell": {"a": 5.988, "c": 11.842}, "sites": [["Hf", "4d", 0, 0.5, 0.25], ["Ti", "2a", 0, 0, 0], ["Ni", "8i", 0.2344, 0.2344, 0.1264], ["Sb", "4c", 0, 0.5, 0], ["Sb", "4e", 0, 0, 0.2637]], "relaxed_in": "r²SCAN", "before_relaxation": {"source": "a calculated one from the Open Quantum Materials Database", "space_group": "I-42m", "cell": {"a": 6.018, "c": 11.915}, "sites": [["Hf", "4d", 0, 0.5, 0.25], ["Ti", "2a", 0, 0, 0], ["Ni", "8i", 0.2342, 0.2342, 0.1262], ["Sb", "4c", 0, 0.5, 0], ["Sb", "4e", 0, 0, 0.2647]]}}, "notes_on_the_results": {"notes": ["With a gap as narrow as this crystal's, r²SCAN can put the wrong valley lowest, as it does in Ge.", "The formation energy is relative to hcp Hf, ω-Ti (lower in r²SCAN than its usual form), ferromagnetic fcc Ni and rhombohedral Sb.", "No moments survive from a start with parallel spins.", "The band gap is indirect, from the zone-boundary point k = (0.5, 0.5, 0) to a point near k = (0.03, 0.03, 1). The least direct gap lies at Γ. Here k is in the reciprocal axes of the conventional cell.", "Without spin–orbit coupling, a narrow gap in r²SCAN of a compound of Sb, Te, Hg or Tl can be too wide as well as too narrow."]}, "run_times": {"relaxation_and_ground_state": ["The learned potential PET-OMat, first guess at the structure, which DFT may not use (11 atoms): 10 s on 4 vCPUs (AMD EPYC).", "r²SCAN single point, 4 runs (11 atoms): from 11 s (75 k-points) to 32 s (75 k-points, spin-polarised) on 4 vCPUs (AMD EPYC), summing to 83 s.", "r²SCAN relaxation (11 atoms, 5×5×5 k-mesh, 5 steps): 31 s on 4 vCPUs (AMD EPYC).", "r²SCAN single point with band energies, 4 runs (11 atoms, 147 k-points): from 18 s (bands at 10 k-points) to 35 s (bands at 71 k-points) on 4 vCPUs (AMD EPYC), summing to 95 s.", "r²SCAN+SOC single point with band energies (11 atoms, 75 k-points, bands at 10 k-points): 24 s on 16 vCPUs (AMD EPYC).", "Together these used 21 vCPU-minutes."]}}